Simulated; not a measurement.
{"formula": "La3Ag2Al", "space_group": "P4/mmm", "property": "plasma frequency and Fermi velocity", "method": {"name": "r²SCAN", "program": "The DFT code and BoltzTraP2 26.3.1", "known_error": "In our tests on 28 metals, its plasma frequencies missed the measured ones by 13% in the median and were mostly too high, most of all in the magnets Fe and FeSn, at 1.7 and 2.6 times the measured."}, "notes": ["BoltzTraP2 interpolated the bands from 126 irreducible k-points. The sums over the Fermi surface are at 300 K, without spin–orbit coupling. The plasma frequency is Drude's, unscreened. All electrons are taken to have one mean free path λ, which isn't calculated. Correlations that make electrons heavier are left out."], "values": {"plasma_frequency_eV": 3.34, "rms_fermi_velocity_1e5_m_per_s": 3.66, "resistivity_times_mean_free_path_1e-16_ohm_m2": 19.3, "lowest_plasma_frequency_eV": 2.8, "highest_plasma_frequency_eV": 3.58, "resistivity_times_mean_free_path_along_best_axis_1e-16_ohm_m2": 17.8, "resistivity_times_mean_free_path_along_worst_axis_1e-16_ohm_m2": 23.3}, "structure": {"cell": {"a": 3.792, "c": 11.572}, "sites": [["La", "1a", 0, 0, 0], ["La", "2g", 0, 0, 0.3348], ["Ag", "2h", 0.5, 0.5, 0.1666], ["Al", "1d", 0.5, 0.5, 0.5]], "relaxed_in": "r²SCAN", "starting_structure": "a calculated one from the Alexandria database"}, "ground_state": {"method": "r²SCAN", "program": "dft", "energy_above_hull_meV_per_atom": 26, "magnetic_order": "none"}, "notes_on_the_results": {"notes": ["The plasma frequency is 3.58 eV in the ab plane and 2.80 along c, with a root mean square of 3.34. On their own k-mesh, these sums have 0.88 states per eV and atom at the Fermi level.", "The resistivity times λ is 17.8 × 10⁻¹⁶ Ω m² in the ab plane and 23.3 along c, with a harmonic mean of 19.3."]}, "run_times": {"this_property": ["r²SCAN single point with band energies, 2 runs (6 atoms, 256 k-points): 12 s (bands at 56 k-points) and 23 s (bands at 126 k-points) on 4 vCPUs (AMD EPYC).", "r²SCAN single point with band energies (6 atoms, 256 k-points, bands at 320 k-points): 10 s on 16 vCPUs (AMD EPYC).", "BoltzTraP2, band interpolation and Boltzmann transport, 2 runs (6 atoms, 6 bands): 3 s (126 irreducible k-points) and 5 s (56 irreducible k-points) on 4 vCPUs (AMD EPYC).", "Together these used 5.5 vCPU-minutes."]}}